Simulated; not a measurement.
{"formula": "Na5InO4", "space_group": "Pmmn", "property": "refractive index and optical absorption", "method": {"name": "r²SCAN by independent particles, moved to HSE06's gap, without excitons, local fields, phonons or spin–orbit coupling", "program": "dft", "known_error": "In our tests on 54 crystals with direct gaps over 1.2 eV, it missed the refractive index measured below the gap by 3% on average, while Abbe numbers were about a quarter too high, and absorption near the edge was often only half the measured."}, "notes": ["The onsets share the error of HSE06's gap. In our tests on 31 oxides and halides of Zn, Cd, Ga, In, Ge, Sn or Sb, HSE06's gap was nearly always narrower than the measured one, by 0.55 eV on average.", "The remaining notes are on the crystal's structure and ground state.", "A real form can lie above another if it is made at high pressure or temperature. DFT can also misrank two forms, as r²SCAN puts rutile above anatase, and hcp Co above bcc.", "The gap of an oxide of Zn, Cd, In or tetravalent Sn in r²SCAN is often half the real one."], "structure": {"origin_choice": 2, "cell": {"a": 7.365, "b": 7.573, "c": 5.453}, "sites": [["Na", "2a", 0.25, 0.25, 0.1967], ["Na", "8g", 0.0101, 0.5554, 0.2557], ["In", "2b", 0.25, 0.75, 0.7794], ["O", "4e", 0.25, 0.5166, 0.9828], ["O", "4f", 0.5119, 0.25, 0.4216]], "relaxed_in": "r²SCAN", "starting_structure": "a calculated one from the Materials Project"}, "values": {"refractive_index_at_long_wavelengths": 1.68, "electronic_permittivity": 2.82, "refractive_index_at_589_nm": 1.74, "refractive_index_at_589_nm_by_polarisation": {"along a": 1.73, "along b": 1.75, "along c": 1.72}, "birefringence_at_long_wavelengths": 0.033, "birefringence_at_589_nm": 0.035, "abbe_number": 14, "onset_of_direct_absorption_at_1_per_μm_eV": 3.33, "onset_above_band_gap_eV": 0.02, "onset_of_direct_absorption_at_10_per_μm_eV": 3.73, "direct_absorption_at_589_nm_per_μm": 0, "efficiency_of_an_ideal_solar_cell_0.5_μm_thick_by_direct_absorption_percent": 2.1}, "ground_state": {"method": "r²SCAN", "program": "dft", "energy_above_hull_meV_per_atom": 6, "magnetic_order": "none"}, "notes_on_the_results": {"notes": ["Every transition is moved up by 0.96 eV, which makes the least direct gap 3.32 eV, as in HSE06. That is also its band gap, to within 0.02 eV.", "The transition across r²SCAN's least direct gap, at Γ, is allowed: its Kane energy 2|p|²/m is 2.82 eV, as a mean over polarisations (4.3 along a, 0.00 along b and 4.2 along c). That is summed over the 2 transitions within about 0.03 eV of the lowest. Another strong transition lies only 0.07 eV higher, and isn't counted.", "The polarisations' onsets lie close together: their spread, from where one reaches 1 per μm to where all do, is 0.07 eV.", "Up to 10 eV, the mean ε₂, smoothed, has peaks of 1.8 at 5.8 eV and 2.3 at 8.1 eV.", "The remaining notes are on the crystal's structure and ground state.", "The crystal lies 6 meV per atom above another structure of this formula, one from the Materials Project in space group Pbca."]}, "run_times": {"this_property": ["HSE06 single point with band energies (20 atoms, 45 k-points, bands at 8 k-points): 27 s on 16 vCPUs (AMD EPYC).", "r²SCAN single point with independent-particle optics, 2 runs (20 atoms, 54 k-points): 19 s (1 k-point for the optics, 30 empty bands) and 6.8 min (64 empty bands) on 4 vCPUs (AMD EPYC).", "Together these used 36 vCPU-minutes."]}}